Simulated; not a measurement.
{"formula": "Sc2S3", "space_group": "R-3m", "property": "effective masses", "method": {"name": "r²SCAN+rVV10 without spin–orbit coupling or phonons, as the bare bands' conductivity masses, averaged over each edge's carriers at 300 K", "program": "The DFT code and BoltzTraP2 26.3.1", "known_error": "In our tests against HSE06 with spin–orbit coupling, r²SCAN's mean masses were 8% off for the electrons of 12 semiconductors and 13% off for the holes of nine, which were mostly too light."}, "notes": ["A carrier's mass is the harmonic mean over directions.", "The distance to the next band is the least at one k-point, among the states within 0.1 eV of the edge.", "Coordinates of k are in the reciprocal axes of the conventional cell.", "The remaining notes are on the crystal's structure and ground state.", "The gap in r²SCAN+rVV10 is typically 20 to 30% too narrow, by our tests."], "caution": "The crystal's structure or ground state is in some doubt; see the notes after the results.", "values": {"electron_mass_mₑ": 0.86, "electron_masses_by_direction_mₑ": {"in the ab plane": 0.76, "along c": 1.2}, "electron_density_of_states_mass_mₑ": 2.3, "effective_density_of_conduction_states_at_300_K_per_cm3": 8.8e+19, "conduction_bottom_at": "zone-boundary point k = (0, 0.5, 1)", "distance_to_the_next_conduction_band_eV": 0.91, "hole_mass_mₑ": 0.79, "hole_masses_by_direction_mₑ": {"in the ab plane": 1.2, "along c": 0.48}, "hole_density_of_states_mass_mₑ": 3.0, "effective_density_of_valence_states_at_300_K_per_cm3": 1.3e+20, "valence_top_at": "near k = (0.08, 0.08, 0)", "distance_to_the_next_valence_band_eV": 0.3}, "structure": {"cell": {"a": 3.714, "c": 28.242}, "sites": [["Sc", "6c", 0, 0, 0.2733], ["S", "3a", 0, 0, 0], ["S", "6c", 0, 0, 0.4366]], "relaxed_in": "r²SCAN+rVV10", "starting_structure": "a calculated one from the Open Quantum Materials Database"}, "ground_state": {"method": "r²SCAN+rVV10", "program": "dft", "energy_above_hull_meV_per_atom": 90, "magnetic_order": "none"}, "notes_on_the_results": {"notes": ["The remaining notes are on the crystal's structure and ground state.", "The crystal lies 90 meV per atom above another structure of this formula, one from the Materials Project in space group Fddd."]}, "run_times": {"this_property": ["r²SCAN+rVV10 single point with band energies, 3 runs (5 atoms, 100 k-points): from 6 s (bands at 66 k-points) to 10 s (bands at 255 k-points) on 4 vCPUs (AMD EPYC), summing to 26 s.", "r²SCAN+rVV10 single point with band energies, 2 runs (5 atoms, 100 k-points, bands at 320 k-points): 5 to 8 s each on 16 vCPUs.", "BoltzTraP2, band interpolation and Boltzmann transport (5 atoms, 4 bands, 548 irreducible k-points): 7 s on 4 vCPUs (Intel Xeon).", "Together these used 5.7 vCPU-minutes."]}}